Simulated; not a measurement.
{"material": "LiTi3S6", "space_group": "P-3m1 (164)", "method": "Plane-wave PAW DFT in our DFT code, on a perfect, fully ordered crystal, which may really be disordered, or stable only at another pressure or temperature. The main method, r²SCAN, relaxed it at 0 K within its space group, and searched its primitive cell for a lower electronic or magnetic state. Its Fermi surface is in r²SCAN, PBEsol, LAK (the meta-GGA of Lebeda, Aschebrock and Kümmel) and HSE06, all from that structure and any moments, with no further search. Spin–orbit coupling is left out unless it's named. The interpolated bands were cut into sheets at a row of energies, for a thermal mean at 295 K, and Chambers's formula was summed over the electrons' semiclassical orbits on them, without magnetic breakdown. Except in any section on phonons, the scattering isn't calculated. Every state is assumed to have either the same mean free path λ or the same relaxation time, whose size then cancels from the weak-field Hall coefficient. The Hall tensors for assumed scattering in r²SCAN, PBEsol, LAK and HSE06, at 295 and 0 K, and any bands' parts of them, come instead from further runs, in which our own code summed the weak-field limit of Chambers's formula over the sheets' triangles, with no orbits. Those sheets were cut at the usual accuracy.", "definitions": "The Hall tensor R is that of E = (R B) × J, and is negative for electrons. Its mean is a third of its trace. The Hall density is 1/|eR|, from that mean, and counts the carriers only for a single round pocket. ρλ is the resistivity times an equal path, and its mean is that of the mean conductivity. The Hall mobility is the size of the mean R over the mean resistivity, so in an anisotropic metal it mixes directions. It's left out where the anisotropy is extreme, or puts it above the mobility for every choice of axes. The ballistic conductance is per area of the named plane. x lies along a, y in the plane of a and b, and z at right angles to both.", "tests": "Our tests, as shares of a Hall tensor's largest component (or of 0.5e-10 m³/C, if that is more), for assumed scattering: in the main method, finer meshes and sheets moved about 4,000 metals' tensors at 0 K by a median 0.3%, about one in 100 by over 10%, and the worst by 56%. Our own sum over the triangles stands in for the orbits where the usual sheets failed, where ρλ differs over tenfold between directions, or where the tensors at 0 and 295 K lie very far apart. In PBEsol, VASP with BoltzTraP2 repeated 131 cells of up to 8 atoms within a median 2.5% for equal paths and 5% for equal times, though a tenth were over about 20% off, and the worst 73%. The finer settings moved the mean transverse magnetoresistance at 100 T nm by a median 0.3% of itself and up to 20%, where it's over 0.001%. HSE06's k-mesh is twice as coarse as the others', and neither it nor the phonons' meshes were tested.", "lab_check": "Our Hall coefficients missed their lab check, which was fixed beforehand for equal paths. In 15 nonmagnetic compounds at room temperature, two of them silicides and none an aluminide, the main method's differed from the measured ones by a median 59%, with one sign wrong, and 5 of 14 elements' signs were wrong too. For equal times the compounds' differed by 57%, with no sign wrong. With the phonons' own scattering they differed by 39%, with no sign wrong, in the 14 that gave a value. Most of the measurements are of films or were read off figures, and three doubtful ones were left out. Other studies of three of our worst misses, which we looked for only afterwards, differ from those used by up to tenfold and lie nearer to ours, so these figures may overstate our errors up to twofold.", "doubts": ["Dispersion may matter to its structure, and was left out, so any weakly bound layers or chains may lie too far apart.", "Some of these results are doubtful; see the notes after them."], "with_the_phonons'_scattering": "Its phonons weren't calculated, so its stability is unchecked too.", "Hall_coefficient_at_295_K_for_assumed_scattering_1e-10_m3_C": {"r²SCAN": {"equal_mean_free_paths": {"field along a": -7.76, "field along c": -8.96, "mean": -8.16}, "equal_relaxation_times": {"field along a": -12.1, "field along c": -5.72, "mean": -9.96}}, "PBEsol": {"equal_mean_free_paths": {"field along a": -7.65, "field along c": -8.75, "mean": -8.02}, "equal_relaxation_times": {"field along a": -11.6, "field along c": -5.66, "mean": -9.6}}, "LAK": {"equal_mean_free_paths": {"field along a": -7.77, "field along c": -8.97, "mean": -8.17}, "equal_relaxation_times": {"field along a": -12.4, "field along c": -5.8, "mean": -10.2}}, "HSE06": {"equal_mean_free_paths": {"field along a": -7.2, "field along c": -9.08, "mean": -7.83}, "equal_relaxation_times": {"field along a": -11.8, "field along c": -6.19, "mean": -9.95}}}, "its_mean_for_equal_paths": {"sign": "All 4 methods with a value have it negative, though they share that assumption.", "range_across_methods_1e-10_m3_C": 0.34, "as_percent_of_their_mean_size": 4.2}, "from_that_mean": {"r²SCAN": {"sign": "as of electrons", "Hall_density_1e22_per_cm3": 0.765, "Hall_density_per_atom": 0.141}, "PBEsol": {"sign": "as of electrons", "Hall_density_1e22_per_cm3": 0.778, "Hall_density_per_atom": 0.143}, "LAK": {"sign": "as of electrons", "Hall_density_1e22_per_cm3": 0.764, "Hall_density_per_atom": 0.141}, "HSE06": {"sign": "as of electrons", "Hall_density_1e22_per_cm3": 0.798, "Hall_density_per_atom": 0.147}}, "by_band_in_r²SCAN_for_equal_paths": {"about": "The bands near the Fermi level, upwards in energy, but for those with next to no part. Two that a screw axis sticks together on a face of the zone count as one.", "bands": [{"percent_of_the_conductivity": 51.8, "part_of_the_mean_Hall_coefficient_1e-10_m3_C": -3.55}, {"percent_of_the_conductivity": 45.8, "part_of_the_mean_Hall_coefficient_1e-10_m3_C": -4.33}, {"percent_of_the_conductivity": 2.5, "part_of_the_mean_Hall_coefficient_1e-10_m3_C": -0.272}]}, "magnetoresistance": {"about": "The rise of the resistivity in a field, in % and to no finer than 0.001, for equal paths. It depends only on the field times the path. A mean is over fields and currents along x, y and z. These values have no lab check.", "transverse_mean": {"r²SCAN": {"100 T nm": 1.6, "1000 T nm": 73.0}, "PBEsol": {"100 T nm": 1.8, "1000 T nm": 75.0}, "LAK": {"100 T nm": 1.5, "1000 T nm": 72.0}, "HSE06": {"100 T nm": 1.4, "1000 T nm": 70.0}}, "longitudinal_mean": {"r²SCAN": {"100 T nm": 0.58, "1000 T nm": 36.0}, "PBEsol": {"100 T nm": 0.63, "1000 T nm": 37.0}, "LAK": {"100 T nm": 0.56, "1000 T nm": 36.0}, "HSE06": {"100 T nm": 0.54, "1000 T nm": 37.0}}, "in_r²SCAN_at_100_T_nm": {"field along x": {"current along x": 0.016, "current along y": 0.012, "current along z": 4.4}, "field along y": {"current along x": 0.012, "current along y": 0.016, "current along z": 4.4}, "field along z": {"current along x": 0.36, "current along y": 0.36, "current along z": 1.7}}}, "Fermi_surface": {"r²SCAN": {"rho_lambda_1e-16_ohm_m2": {"along a": 20.6, "along c": 994.0, "mean": 30.6}, "mean_speed_1e5_m_s": 3.3, "ballistic_conductance_1e15_S_m2": {"(0001)": 0.0428, "(10-10)": 0.31, "(11-20)": 0.312, "(10-11)": 0.305}}, "PBEsol": {"rho_lambda_1e-16_ohm_m2": {"along a": 20.4, "along c": 644.0, "mean": 30.2}, "mean_speed_1e5_m_s": 3.31, "ballistic_conductance_1e15_S_m2": {"(0001)": 0.0535, "(10-10)": 0.313, "(11-20)": 0.316, "(10-11)": 0.308}}, "LAK": {"rho_lambda_1e-16_ohm_m2": {"along a": 20.8, "along c": 1120.0, "mean": 30.9}, "mean_speed_1e5_m_s": 3.21, "ballistic_conductance_1e15_S_m2": {"(0001)": 0.0403, "(10-10)": 0.307, "(11-20)": 0.309, "(10-11)": 0.303}}, "HSE06": {"rho_lambda_1e-16_ohm_m2": {"along a": 21.1, "along c": 2520.0, "mean": 31.6}, "mean_speed_1e5_m_s": 4.28, "ballistic_conductance_1e15_S_m2": {"(0001)": 0.0269, "(10-10)": 0.301, "(11-20)": 0.302, "(10-11)": 0.297}}}, "at_0_K": {"Hall_coefficient_1e-10_m3_C": {"r²SCAN": {"equal_mean_free_paths": {"field along a": -7.6, "field along c": -8.35, "mean": -7.85}, "equal_relaxation_times": {"field along a": -11.8, "field along c": -5.67, "mean": -9.78}}}, "largest_change_of_a_component_with_finer_meshes_and_sheets_in_r²SCAN": {"equal_mean_free_paths": {"1e-10_m3_C": 0.062, "percent_of_the_largest_component": 0.7}, "equal_relaxation_times": {"1e-10_m3_C": 0.071, "percent_of_the_largest_component": 0.6}}}, "copper_calculated_likewise": {"Hall_coefficient_at_295_K_1e-10_m3_C": {"with_the_phonons'_scattering": {"r²SCAN": -0.399, "PBEsol": -0.389, "RPBE": -0.477}, "equal_mean_free_paths": {"r²SCAN": -0.357, "PBEsol": -0.358, "LAK": -0.35, "HSE06": -0.375}, "equal_relaxation_times": {"r²SCAN": -0.452, "PBEsol": -0.453, "LAK": -0.444, "HSE06": -0.472}}, "transverse_magnetoresistance_at_100_T_nm_percent": {"r²SCAN": 0.027, "PBEsol": 0.027, "LAK": 0.027, "HSE06": 0.028}}, "structure_in_r²SCAN": {"conventional_cell": {"lengths_A": [3.4297, 3.4297, 18.0659], "angles_deg": [90.0, 90.0, 120.0]}, "primitive_vectors_A": [[3.4297, 0.0, 0.0], [-1.7148, 2.9702, 0.0], [0.0, 0.0, 18.0659]], "fractional_sites": [["Li", 0.0, 0.0, 0.0], ["Ti", 0.0, 0.0, 0.5], ["Ti", 0.0, 0.0, 0.174], ["Ti", 0.0, 0.0, 0.826], ["S", 0.3333, 0.6667, 0.0907], ["S", 0.6667, 0.3333, 0.9093], ["S", 0.3333, 0.6667, 0.4225], ["S", 0.6667, 0.3333, 0.5775], ["S", 0.3333, 0.6667, 0.7504], ["S", 0.6667, 0.3333, 0.2496]]}, "notes_on_the_results": {"doubts": ["In HSE06 the program warned of a possible lower state, with a gap or unpaired spins, though true metals can get that warning too. None was searched for.", "In r²SCAN its ρλ differs 48-fold between directions, so a polycrystal's Hall coefficient can lie far from this mean.", "In r²SCAN, PBEsol, LAK and HSE06 it conducts so poorly in some direction that the Hall components with the current or the Hall voltage along it, and so their mean, may be numerically unsure."]}, "run_times": ["r²SCAN relaxation of the crystal, with a search for lower electronic states, in our DFT code (10 atoms): 142 s on 32 vCPUs (Intel Xeon).", "r²SCAN Fermi sheets at 295 K, with their orbits in a magnetic field, in our DFT code (10 atoms): 52 s on 16 vCPUs (AMD EPYC).", "r²SCAN Fermi sheets at 0 K, with their orbits in a magnetic field, in our DFT code, 2 runs (10 atoms): 24 to 63 s each on 16 vCPUs (Intel Xeon).", "PBEsol Fermi sheets at 295 K, with their orbits in a magnetic field, in our DFT code (10 atoms): 69 s on 16 vCPUs (Intel Xeon).", "LAK Fermi sheets at 295 K, with their orbits in a magnetic field, in our DFT code (10 atoms): 35 s on 16 vCPUs (AMD EPYC).", "HSE06 Fermi sheets at 295 K, with their orbits in a magnetic field, in our DFT code (10 atoms): 59 s on 16 vCPUs (Intel Xeon).", "r²SCAN Fermi sheets at 295 K, for the sum over their triangles, in our DFT code (10 atoms): 41 s on 16 vCPUs (AMD EPYC).", "PBEsol Fermi sheets at 295 K, for the sum over their triangles, in our DFT code (10 atoms): 55 s on 16 vCPUs (Intel Xeon).", "LAK Fermi sheets at 295 K, for the sum over their triangles, in our DFT code (10 atoms): 124 s on 16 vCPUs (Intel Xeon).", "HSE06 Fermi sheets at 295 K, for the sum over their triangles, in our DFT code (10 atoms): 90 s on 16 vCPUs (AMD EPYC).", "r²SCAN Fermi sheets at 0 K, for the sum over their triangles, in our DFT code (10 atoms): 26 s on 16 vCPUs (AMD EPYC)."]}